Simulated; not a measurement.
{"formula": "CsSnSbSe3", "space_group": "P2_1/m", "property": "Bader charges", "method": {"name": "r²SCAN+rVV10, with Bader's analysis of the density", "program": "our DFT code", "known_error": "In our tests on over 100 crystals, our DFT code's and VASP's mean charges of an element differed by 0.01 e in the median, and by about 0.3 e at most, in perchlorates, where our DFT code's match a calculation with all the electrons."}, "notes": ["Sites are numbered by element in the order of the structure's list, and are given only where an element's atoms differ by 0.05 e or more.", "A Bader charge is not an oxidation state: in a salt it's usually smaller, and in an alloy it also counts how the atoms share the space.", "Our own script averages the atoms' charges, and gives any maximum of the density on a bond between two like atoms of a non-metal or metalloid to those atoms.", "The values leave out spin–orbit coupling.", "The remaining notes are on the crystal's structure and ground state.", "Without spin–orbit coupling, a narrow gap in r²SCAN+rVV10 of a compound of Sb, Te, Hg or Tl can be too wide as well as too narrow."], "structure": {"cell": {"a": 9.107, "b": 4.143, "c": 11.613, "beta": 112.19}, "sites": [["Cs", "2e", 0.2218, 0.25, 0.2625], ["Sn", "2e", 0.1413, 0.25, 0.5541], ["Sb", "2e", 0.6266, 0.25, 0.1499], ["Se", "2e", 0.1353, 0.25, 0.7824], ["Se", "2e", 0.6143, 0.25, 0.9143], ["Se", "2e", 0.6505, 0.25, 0.4225]], "relaxed_in": "r²SCAN+rVV10", "starting_structure": "a calculated one from the Alexandria database"}, "values": {"mean_charges_e": {"Cs": 0.8, "Sn": 0.72, "Sb": 1.07, "Se": -0.86}, "charges_of_unlike_sites_e": {"Se1": -0.85, "Se2": -0.83, "Se3": -0.9}, "mean_basin_volumes_Å3": {"Cs": 38.6, "Sn": 25.0, "Sb": 22.0, "Se": 36.8}}, "ground_state": {"method": "r²SCAN+rVV10", "program": "our DFT code", "energy_above_hull_meV_per_atom": 42, "magnetic_order": "none"}, "notes_on_the_results": {"notes": ["The basins leave out 3% of the cell, where the density is under 0.001 electrons per bohr³."]}, "run_times": {"this_property": ["Our DFT code, r²SCAN+rVV10 single point with Bader charges (12 atoms, 120 k-points): 25 s on 16 vCPUs (Intel Xeon)."]}}